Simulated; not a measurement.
{"formula": "Sr2LaPtO6", "space_group": "P2_1/c", "property": "plasma frequency and Fermi velocity", "method": {"name": "r²SCAN", "program": "The DFT code and BoltzTraP2 26.3.1", "known_error": "In our tests on 28 metals, its plasma frequencies missed the measured ones by 13% in the median and were mostly too high, most of all in the magnets Fe and FeSn, at 1.7 and 2.6 times the measured."}, "notes": ["BoltzTraP2 interpolated the bands from 534 irreducible k-points. The sums over the Fermi surface are at 300 K, without spin–orbit coupling. The plasma frequency is Drude's, unscreened. All electrons are taken to have one mean free path λ, which isn't calculated. Correlations that make electrons heavier are left out.", "These are the figures of the magnetic order that is given, and can change much with that order.", "The remaining notes are on the crystal's structure and ground state.", "Without a U, r²SCAN can turn an insulating oxide or halide with moments into a metal.", "The magnetic orders were compared without spin–orbit coupling, which is strong on Pt, and can change which is lowest.", "r²SCAN can give a metal moments that are too large, or that the real one lacks, and can choose the wrong order."], "values": {"plasma_frequency_eV": 0.54, "rms_fermi_velocity_1e5_m_per_s": 0.74, "resistivity_times_mean_free_path_1e-16_ohm_m2": 136, "lowest_plasma_frequency_eV": 0.48, "highest_plasma_frequency_eV": 0.58, "resistivity_times_mean_free_path_along_best_axis_1e-16_ohm_m2": 122, "resistivity_times_mean_free_path_along_worst_axis_1e-16_ohm_m2": 166, "spin_polarisation_of_current_percent": -100}, "structure": {"cell": {"a": 5.9, "b": 6.006, "c": 10.135, "beta": 124.49}, "sites": [["Sr", "4e", 0.2683, 0.0459, 0.7514], ["La", "2a", 0, 0, 0], ["Pt", "2d", 0.5, 0, 0.5], ["O", "4e", 0.1827, 0.0294, 0.2752], ["O", "4e", 0.2816, 0.6951, 0.0496], ["O", "4e", 0.3689, 0.2333, 0.0537]], "relaxed_in": "r²SCAN", "starting_structure": "a calculated one from the Alexandria database"}, "ground_state": {"method": "r²SCAN", "program": "dft", "energy_above_hull_meV_per_atom": 41, "magnetic_order": "ferromagnetic"}, "notes_on_the_results": {"notes": ["The plasma frequency is 0.58 eV along b, 0.56 at 8° from c and 0.48 at 8° from the normal to the bc plane, with a root mean square of 0.54.", "The resistivity times λ is 122 × 10⁻¹⁶ Ω m² along b, 129 at 4° from c and 166 at 4° from the normal to the bc plane, with a harmonic mean of 136.", "The mean plasma frequency is 0.02 eV for the majority spin and 0.54 eV for the minority spin, which add in squares. In these sums the two spins have 0.00 and 0.31 states per eV and atom. With one relaxation time, the current's spin polarisation is 100%, in favour of the minority spin.", "The remaining notes are on the crystal's structure and ground state.", "Spin–orbit coupling takes the ground state's density of states at the Fermi level from 0.36 to 0.50 per eV per atom.", "Spin–orbit coupling takes the ground state's largest spin moment from 0.35 to 0.21 μB."]}, "run_times": {"this_property": ["r²SCAN single point with band energies, 5 runs (20 atoms, 384 k-points, spin-polarised): from 52 s (bands at 78 k-points) to 96 s (bands at 534 k-points) on 16 vCPUs (AMD EPYC), summing to 6.9 min.", "BoltzTraP2, band interpolation and Boltzmann transport, 3 runs (20 atoms, 10 bands): from 3 s (78 irreducible k-points) to 5 s (534 irreducible k-points) on 4 vCPUs (AMD EPYC), summing to 12 s.", "Together these used 1.8 vCPU-hours."]}}